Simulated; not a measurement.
{"formula": "Bi2PdAuO6", "space_group": "P2_1/c", "property": "band gap", "method": {"name": "HSE06, without phonons or spin–orbit coupling", "program": "dft", "known_error": "In our one test on a magnet of a 4d or 5d metal HSE06's gap was about 2 eV wider than the measured one, and in 44 magnetic insulators of 3d metals it missed by 0.7 eV on average."}, "notes": ["Whether the gap is direct is judged in the zone of the magnetic cell, which is twice as large as the crystal's primitive cell and folds its bands.", "Spin–orbit coupling, which is left out, may narrow or close this gap.", "In our tests on 266 insulators with bismuth, it took 0.45 eV off the gap in the median, and up to 1.7.", "The remaining notes are on the crystal's structure and ground state.", "r²SCAN can choose the wrong magnetic order, or give one to a crystal that really has none."], "caution": "Some of these results are doubtful; see the notes after them.", "structure": {"cell": {"a": 5.528, "b": 5.502, "c": 10.871, "beta": 119.91}, "sites": [["Bi", "4e", 0.2894, 0.0419, 0.7886], ["Pd", "2a", 0, 0, 0], ["Au", "2d", 0.5, 0, 0.5], ["O", "4e", 0.0866, 0.1044, 0.1946], ["O", "4e", 0.3273, 0.7065, 0.0924], ["O", "4e", 0.3228, 0.1798, -0.0035]], "relaxed_in": "r²SCAN", "starting_structure": "a calculated one from the Alexandria database"}, "values": {"band_gap_eV": 1.36, "gap_type": "indirect, but nearly direct", "least_direct_gap_eV": 1.38, "band_gap_with_spin_orbit_eV": null, "sizes_of_the_largest_moments_within_atomic_spheres_μB": {"Pd": 0.54, "O": 0.11}}, "ground_state": {"method": "r²SCAN", "program": "dft", "energy_above_hull_meV_per_atom": 114, "band_gap_eV": 0.39, "band_gap_with_spin_orbit_eV": 0.36, "magnetic_order": "antiferromagnetic"}, "notes_on_the_results": {"notes": ["HSE06 can hold up moments and open a false gap in a compound of a 4d or 5d metal that is really a metal, as many ruthenates and molybdates are.", "HSE06 with spin–orbit coupling isn't set up here for magnets. The change that the coupling makes in r²SCAN would leave a gap of 1.34 eV, but what it does to this partly filled shell there needn't hold in HSE06.", "The remaining notes are on the crystal's structure and ground state.", "The ground state's band edges weren't searched for again with spin–orbit coupling, so its gap with that may be too wide."]}, "run_times": {"this_property": ["HSE06 single point with band energies (40 atoms, 18 k-points, bands at 6 k-points, spin-polarised): 2.2 min on 32 vCPUs (AMD EPYC)."]}}